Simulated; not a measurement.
{"formula": "Ba3Pd4Ge4", "space_group": "Immm", "property": "orbital make-up of the electronic states", "method": {"name": "r²SCAN, with Löwdin's projections of the states", "program": "our DFT code", "known_error": "In our tests on 61 crystals, our DFT code and VASP agreed within 0.05 eV on a centre and 1 point on a share nine times in ten, but another choice of orbitals often changes a share by 10 to 60% of itself, and typically moves a centre by 0.1 eV, or by 0.3 for an early metal's d and 0.7 for a metal's p."}, "notes": ["Our DFT code projects the states on free atoms' orbitals, made orthogonal by Löwdin's method, and our own script averages over energy, so counts and shares are approximate.", "A shell's centre is the mean energy of the middle 80% of its filled states, over all its element's atoms, and its marks are the means around their 10% and 90% points. Its count includes its share of the bonds, so a formally empty shell has one too.", "Energies are from the Fermi level, and states are counted down to −12 eV, or −17 for Ba 5p, Ge 4s and Ge 4p. A shell may have gaps between its marks, so its centre is a mean and needn't be a level. Weight in a distant band can pull a mark far out, and the centre too.", "Densities of states are of both spins, and are converged to about 5%, except beside narrow peaks and in dips. Those at the Fermi level are averaged over about 0.1 eV, so beside a steep edge they take in its tail.", "The rest of the states lies in shells that aren't named, such as most elements' outer s, or in no orbital, as between the atoms. Most metals' empty p shells aren't projected on, so their neighbours' counts and shares take in part of that weight.", "The empty d shell of Ba is projected on for the shares, and not for the counts.", "The d shell of Ba is wide enough to take in part of the neighbours' states, so its weight at the Fermi level can be too high.", "These states are calculated without spin–orbit coupling, which would split Ba 5p."], "values": {"filled_shells": {"Ba 5p": {"electrons_per_atom": 6.0, "centre_eV": -13.47, "lower_mark_eV": -13.7, "upper_mark_eV": -12.5}, "Pd 4d": {"electrons_per_atom": 9.4, "centre_eV": -3.14, "lower_mark_eV": -4.4, "upper_mark_eV": -1.9}, "Ge 4s": {"electrons_per_atom": 1.6, "centre_eV": -8.49, "lower_mark_eV": -9.7, "upper_mark_eV": -3.6}, "Ge 4p": {"electrons_per_atom": 3.2, "centre_eV": -2.53, "lower_mark_eV": -5.7, "upper_mark_eV": -0.4}}, "states_at_the_fermi_level_per_eV_per_atom": 0.51, "mean_states_per_eV_per_atom_in_ranges_from_the_fermi_level": {"−1.5 to 0 eV": 0.54, "−0.3 to 0 eV": 0.49, "0 to 0.3 eV": 0.57, "0 to 1.5 eV": 0.48}, "shares_at_the_fermi_level_percent": {"Ge 4p": 49, "Ba 5d": 23, "Pd 4d": 19, "Ge 4s": 2, "the rest": 8}, "states_at_the_fermi_level_per_eV_per_atom_of_its_element": {"Ba 5d": 0.43, "Pd 4d": 0.26, "Ge 4s": 0.029, "Ge 4p": 0.68}}, "structure": {"cell": {"a": 4.482, "b": 4.668, "c": 25.175}, "sites": [["Ba", "2a", 0, 0, 0], ["Ba", "4j", 0.5, 0, 0.1466], ["Pd", "4i", 0, 0, 0.2475], ["Pd", "4j", 0.5, 0, 0.3983], ["Ge", "4i", 0, 0, 0.4511], ["Ge", "4j", 0.5, 0, 0.2951]], "relaxed_in": "r²SCAN", "starting_structure": "a calculated one from the Open Quantum Materials Database"}, "ground_state": {"method": "r²SCAN", "program": "our DFT code", "energy_above_hull_meV_per_atom": 51, "magnetic_order": "none"}, "notes_on_the_results": {"notes": ["Within 1.5 eV of the Fermi level the density of states, per eV and atom and averaged over about 0.1 eV, is highest (0.81) at −0.90 eV. Within 1.5 eV of the Fermi level it is lowest (0.37) at −0.40 eV."]}, "run_times": {"this_property": ["Our DFT code, r²SCAN single point with density of states, 2 runs (11 atoms, 8×8×8 k-mesh, 15×15×15 k-mesh for the density of states): 78 to 84 s each on 16 vCPUs (AMD EPYC).", "Of these, the runs added for the analysis of the shells (methods run: r²SCAN) used 22 vCPU-minutes.", "Of these, the runs added for the analysis of the Fermi level (methods run: r²SCAN) used 21 vCPU-minutes.", "A calculation may also rest on runs that weren't added for it."]}}